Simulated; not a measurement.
{"formula": "CaAlCmO4", "space_group": "I4mm", "property": "band gap", "method": {"name": "HSE06, without phonons or spin–orbit coupling, but for the values that name the coupling", "program": "dft", "known_error": "We have no test on such magnets, and in our tests on four magnetic dioxides of actinides HSE06 missed the measured gap by 0.3 eV on average."}, "notes": ["Whether the gap is direct is judged in the zone of the magnetic cell, which is twice as large as the crystal's primitive cell and folds its bands.", "That is with the moments along c, and is only an estimate, since a magnet's band edges may be other states in the two methods.", "The remaining notes are on the crystal's structure and ground state.", "Nearly all the compounds of Cm from which the hull is built are copies of like elements' compounds, so a missing competing phase is likelier than usual.", "r²SCAN can choose the wrong magnetic order, or give one to a crystal that really has none."], "structure": {"cell": {"a": 3.673, "c": 12.073}, "sites": [["Ca", "2a", 0, 0, 0], ["Al", "2a", 0, 0, 0.3659], ["Cm", "2a", 0, 0, 0.715], ["O", "2a", 0, 0, 0.1898], ["O", "2a", 0, 0, 0.5235], ["O", "4b", 0, 0.5, 0.3548]], "relaxed_in": "r²SCAN", "starting_structure": "a guess, made by putting other elements into another crystal's structure, with its cell estimated from like compounds, by learned potentials and a fit to DFT's volumes"}, "values": {"band_gap_eV": 4.76, "gap_type": "indirect", "least_direct_gap_eV": 4.8, "band_gap_with_spin_orbit_eV": 4.39}, "ground_state": {"method": "r²SCAN", "program": "dft", "energy_above_hull_meV_per_atom": 0, "band_gap_eV": 3.43, "band_gap_with_spin_orbit_eV": 3.07, "magnetic_order": "antiferromagnetic"}, "notes_on_the_results": {"notes": ["The gap with spin–orbit coupling is HSE06's, less the 0.37 eV that the coupling takes from the gap in r²SCAN on this structure."]}, "run_times": {"this_property": ["HSE06 single point with band energies (14 atoms, 36 k-points, bands at 4 k-points, spin-polarised): 81 s on 16 vCPUs (Intel Xeon)."]}}